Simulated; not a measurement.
{"formula": "Bi2NiTcO6", "space_group": "P2_1/c", "property": "band gap", "method": {"name": "HSE06, without phonons or spin–orbit coupling", "program": "dft", "known_error": "In our tests on 44 magnetic insulators of 3d metals, HSE06 missed the measured gap, mostly an edge of absorption, by 0.7 eV on average, and was usually too wide."}, "notes": ["The least direct gap is taken within one spin.", "Spin–orbit coupling, which is left out, may narrow this gap.", "In our tests on 266 insulators with bismuth, it took 0.45 eV off the gap in the median, and up to 1.7.", "An atomic sphere holds only a third to three quarters of a 4d or 5d ion's spin.", "Coordinates of k are in the reciprocal axes of the conventional cell.", "The remaining notes are on the crystal's structure and ground state.", "r²SCAN+U can choose the wrong magnetic order, or give one to a crystal that really has none."], "caution": "Some of these results are doubtful; see the notes after them.", "values": {"band_gap_eV": 2.19, "gap_type": "between opposite spins", "valence_top_at": "zone-boundary point k = (0.5, 0, −1)", "conduction_bottom_at": "zone-boundary point k = (0.5, 0, −1)", "least_direct_gap_eV": 2.87, "least_direct_gap_at": "zone-boundary point k = (0.5, 0, −1)", "band_gap_with_spin_orbit_eV": null, "sizes_of_the_largest_moments_within_atomic_spheres_μB": {"Tc": 1.72, "Ni": 1.7}}, "structure": {"cell": {"a": 5.445, "b": 5.76, "c": 9.547, "beta": 124.96}, "sites": [["Bi", "4e", 0.2579, 0.0528, 0.7481], ["Ni", "2a", 0, 0, 0], ["Tc", "2d", 0.5, 0, 0.5], ["O", "4e", 0.1464, 0.0331, 0.2532], ["O", "4e", 0.2337, 0.6857, 0.0444], ["O", "4e", 0.3693, 0.201, 0.0508]], "relaxed_in": "r²SCAN+U (U = 2.4 eV on Ni)", "starting_structure": "a calculated one from the Alexandria database"}, "ground_state": {"method": "r²SCAN+U", "program": "dft", "energy_above_hull_meV_per_atom": 32, "band_gap_eV": 1.18, "band_gap_with_spin_orbit_eV": 0.98, "magnetic_order": "ferrimagnetic", "kind_of_order_is_decided_in_this_method": false}, "notes_on_the_results": {"notes": ["The valence top is in the majority spin, and the conduction bottom in the other.", "HSE06 can hold up moments and open a false gap in a compound of a 4d or 5d metal that is really a metal, as many ruthenates and molybdates are.", "HSE06 with spin–orbit coupling isn't set up here for magnets. The change that the coupling makes in r²SCAN+U would leave a gap of 1.99 eV, but what it does to this partly filled shell there needn't hold in HSE06.", "The remaining notes are on the crystal's structure and ground state.", "The magnetic order is undecided, since the lowest states are too close to rank with confidence.", "The gap depends on the order: in r²SCAN+U and on the same k-points, another state, with opposed spins and no net moment, has a gap that is 0.39 eV wider."]}, "run_times": {"this_property": ["HSE06 single point with band energies (20 atoms, 36 k-points, bands at 9 k-points, spin-polarised): 1.8 min on 16 vCPUs (Intel Xeon)."]}}